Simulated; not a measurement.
{"property": "XPS core-level shifts at a defect", "host": "α-Al₂O₃", "formula": "Al2O3", "space_group": "R-3c", "defect": "Si on a site of Al next to a vacancy of Al", "symbol": "Si_Al–v_Al(-2)", "charge": -2, "series": ["Core-level shifts of Si in α-Al₂O₃", "Core-level shifts of the host's atoms around a guest on a site of Al next to a vacancy of Al in α-Al₂O₃"], "method": "Every value is calculated by DFT, and not measured, in the plane-wave PAW program VASP 6.6.1. The cell has 190 sites, on a lattice from r²SCAN in our DFT code, with one mean-value k-point, a cutoff of 410 eV and the PAW files Al_GW, O and Si_GW. The start is the lowest state of this charge in an earlier search of many sites, shapes and spins, in r²SCAN and HSE06. Its relaxation is in the meta-GGA r²SCAN, as a closed shell. That state's bonds, charges and core levels are used to choose at most three atoms, within 5.5 Å of the defect. On that structure, r²SCAN, the screened hybrid HSE06 and the GGA PBEsol give each one's binding energy as the difference of two total energies (ΔSCF), without and with a whole core hole. Its electron leaves the cell, the valence electrons relax, and the atoms and the other core electrons are held. The hole has no spin, and there is no spin–orbit coupling. Such an energy holds a constant of the PAW file, so only its shift is given, from a reference in the same supercell. Our own code aligns each cell with the perfect one by its far atoms' core levels, and takes out the potential of a charged defect's images, as Kumagai and Oba's point charges (Phys. Rev. B 89, 195205) in the crystal's calculated static permittivity. Bader charges are from critic2, with the smooth valence density summed in the whole density's basins, so they can differ from all-electron ones. The warm-ups start from neutral atoms' density, which in a charged cell draws a harmless warning from VASP's mixer (BRMIX).", "definitions": "A positive shift is to a higher binding energy. It's that between two peaks of one sample, with one Fermi level, in the limit of few defects. A defect that moves the Fermi level also moves all the peaks together, which isn't counted. A charged defect's own potential is counted, with no screening by free carriers or by a nearby defect of the other sign. The initial-state part is from the Kohn–Sham core level in the ground state, and the screening part is the rest, which is negative where the electrons screen the hole better than at the reference. The final state is the one that an SCF with a closed shell reached, and there are no satellites, widths or intensities. Few atoms lie beside a dilute defect, so a shift doesn't show that its peak could be seen. A small v is a vacancy.", "lab_check": "This method missed its lab check, whose mark was a mean miss of 25%. On 36 shifts of a host's atom with one or two known bonds changed, r²SCAN's mean miss was 0.63 eV, or 56% of the measured shifts' mean size (59% in HSE06 and 52% in PBEsol). Of the 34 that were measured at 0.3 eV or more, it gave 33 the right sign and 1 almost no shift, but it gave the smaller shift of Si–H in silicon the wrong sign. All are lines of O, C, Si, Ge or As, so no metal's line was checked, and none was measured at a lone defect in a bulk crystal. They are of the same bond at a surface, at an interface or in a film, where its strain, screening and charge differ. Our shift was too large in 13 of the 14 where our defect was charged (mostly O–H), and too small in 15 of the 22 where it was neutral. On 6 shifts between two forms of a guest, mostly in heavily doped or implanted samples, r²SCAN's mean miss was 2.55 eV (89%), with every sign right. Most of that miss is from two shifts in SiO₂ between forms of opposite charge, which it made about 2.5 times too large.", "known_error": "In our tests in r²SCAN, a cell about twice as large moved 35 shifts at 16 charged defects by a mean 0.02 eV (1.5% of their mean size) and at most 0.08, and 12 shifts at 6 neutral ones by a mean 0.04 eV (6%) and at most 0.15, at a deep defect in silicon. A cutoff of 600 eV with harder PAW files for the light elements moved 20 shifts by a mean 0.01 eV (0.7%). Like atoms' core levels in the perfect cells differ by up to 0.04 eV, and mostly by under 0.01, so a shift of under 0.1 eV means little. Searching 61 defects again, with three times the random moves, found a lower state at 7 of their 183 stable charges (4%).", "notes": ["In our tests on a few gas molecules, the frozen core of this PAW file for Si made Si 2p shifts about 10% larger than all-electron ΔSCF's in PySCF with bonds to F or Cl, and about 20% with bonds to O."], "lines": [{"line": "Si 2p", "atom": "Si2", "which": "the defect's own Si", "neighbours_in_r²SCAN": "6 O at 1.76 to 1.87 Å", "Bader_charge_in_r²SCAN_e": 3.22, "against": "the line of Si_Al(+1) in the same crystal", "shift_eV": {"r²SCAN": -1.5, "HSE06": -1.5, "PBEsol": -1.46}, "agreement_between_methods": "The three methods agree on the sign. They span 0.04 eV, or 3% of their mean size.", "parts_in_r²SCAN_eV": {"initial_state": -1.54, "screening": 0.04}, "alignment_and_images_included_in_r²SCAN_eV": -1.05, "reference_sites_in_r²SCAN": [{"neighbours": "6 O at 1.76 to 1.87 Å", "Bader_charge_e": 3.21}]}, {"line": "O 1s", "atom": "O5", "which": "the O whose bonds the defect changes most, or one of several such, which is on or near a site of its own, 1.8 Å from the nearest part of the defect", "neighbours_in_r²SCAN": "1 Si at 1.76 Å and 2 Al at 1.80 to 1.81 Å", "Bader_charge_in_r²SCAN_e": -1.64, "against": "the line of O in the perfect crystal", "shift_eV": {"r²SCAN": -0.88, "HSE06": -0.89, "PBEsol": -0.88}, "agreement_between_methods": "The three methods agree on the sign. They span 0.01 eV, or 1% of their mean size.", "parts_in_r²SCAN_eV": {"initial_state": -1.02, "screening": 0.14}, "alignment_and_images_included_in_r²SCAN_eV": -0.71, "reference_sites_in_r²SCAN": [{"neighbours": "4 Al at 1.86 to 1.97 Å", "Bader_charge_e": -1.67}]}, {"line": "O 1s", "atom": "O15", "which": "of the O at and around the defect, the one with the largest initial-state shift, which is on or near a site of its own, 2.1 Å from the nearest part of the defect", "neighbours_in_r²SCAN": "3 Al at 1.76 to 1.84 Å", "Bader_charge_in_r²SCAN_e": -1.64, "against": "the line of O in the perfect crystal", "shift_eV": {"r²SCAN": -1.68, "HSE06": -1.68, "PBEsol": -1.64}, "agreement_between_methods": "The three methods agree on the sign. They span 0.04 eV, or 2% of their mean size.", "parts_in_r²SCAN_eV": {"initial_state": -1.87, "screening": 0.19}, "alignment_and_images_included_in_r²SCAN_eV": -0.65, "reference_sites_in_r²SCAN": [{"neighbours": "4 Al at 1.86 to 1.97 Å", "Bader_charge_e": -1.67}]}], "structure_in_r²SCAN": {"shape": "One Al lies between the sites, with 6 O at 1.91 to 1.92 Å. One Si lies on a 6-fold site of Al, with 6 O at 1.76 to 1.87 Å. A 6-fold site of Al is empty, 1.92 Å from the Al and 6.29 Å from the Si. A 6-fold site of Al is empty, 1.93 Å from the Al and 2.44 Å from the Si. The two empty sites are 3.85 Å apart. Those two atoms are 4.37 Å apart.", "largest_force_eV_per_Å": 0.02, "nearest_and_most_shifted_atoms": {"columns": "atom, x, y and z (Å from the defect's middle), Bader charge (e), and initial-state shift (eV; Al 2p, O 1s and Si 2p) from its own site in the perfect crystal, or for one of the defect's own atoms from its reference", "rows": ["Al1 0.000 0.000 -1.096 +2.51 -0.73", "Si2 0.000 0.000 3.275 +3.22 -1.54", "O3 -1.470 -0.002 2.308 -1.64 -1.02", "O4 0.737 -1.272 2.308 -1.64 -1.02", "O5 0.733 1.275 2.307 -1.64 -1.02", "O6 -0.870 -1.314 4.287 -1.66 -0.40", "O7 -0.703 1.411 4.287 -1.66 -0.41", "O8 1.573 -0.097 4.287 -1.66 -0.41", "O9 -0.726 -1.484 -0.115 -1.67 -0.84", "O10 -0.922 1.371 -0.115 -1.67 -0.84", "O11 1.649 0.114 -0.115 -1.67 -0.84", "O12 0.926 -1.373 -2.054 -1.67 -0.86", "O13 -1.652 -0.115 -2.054 -1.67 -0.86", "O14 0.727 1.489 -2.054 -1.67 -0.87", "O15 1.546 0.012 -4.451 -1.64 -1.87", "O16 -0.763 -1.345 -4.451 -1.64 -1.87", "O17 -0.783 1.333 -4.452 -1.64 -1.87", "Al18 0.000 0.000 -5.454 +2.52 -1.37", "Al19 2.378 1.378 -5.202 +2.50 -0.94"]}, "references": {"Si_Al(+1)": "One Si lies on a 6-fold site of Al, with 6 O at 1.76 to 1.87 Å."}, "primitive_cell_Å": ["-4.7596 0.0000 0.0000", "2.3798 -4.1219 0.0000", "-2.3798 1.3740 4.3321"], "supercell_matrix": [[-2, -3, -1], [0, 2, -1], [3, 0, -1]], "nearest_image_Å": 12.7}, "run_times": ["r²SCAN relaxation in VASP, with core levels and a triplet's single point, 2 runs (189 to 190 atoms): 410 to 495 s each on 16 vCPUs (AMD EPYC, Intel Xeon).", "r²SCAN relaxation of the perfect cell in VASP, with core levels and Bader charges (190 atoms): 284 s on 16 vCPUs (AMD EPYC).", "r²SCAN single point in VASP, and its Bader charges in critic2, 3 runs (189 to 190 atoms): 178 to 268 s each on 16 vCPUs (AMD EPYC).", "r²SCAN single points without a core hole and with each, in VASP, from a semilocal warm-up, 3 runs (189 to 190 atoms): 301 to 985 s each on 16 vCPUs (AMD EPYC).", "HSE06 single point without a core hole, in VASP, from a semilocal warm-up, 3 runs (189 to 190 atoms): 970 to 1,243 s each on 16 vCPUs (AMD EPYC, Intel Xeon).", "HSE06 single point with a core hole, in VASP, from a semilocal warm-up, 5 runs (189 to 190 atoms): 898 to 1,090 s each on 16 vCPUs (AMD EPYC, Intel Xeon).", "PBEsol single points without a core hole and with each, in VASP, from a semilocal warm-up, 3 runs (189 to 190 atoms): 247 to 452 s each on 16 vCPUs (AMD EPYC).", "PBEsol single point without a core hole, in VASP, from a semilocal warm-up (190 atoms): 63 s on 16 vCPUs (Intel Xeon)."]}